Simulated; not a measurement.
{"material": "amorphous Ba₂Sc₂O₅ on GaN", "family": "amorphous insulators on GaN and silicon carbide", "design": {"channel": "GaN", "host": "Ba", "guest": "Sc", "share": 0.5, "nitrogen": 0}, "what": "one periodic stack of amorphous Ba₂Sc₂O₅ and GaN(0001), with two interfaces", "formula": "Ba22Ga120Sc22H18N120O64", "method": "Quenched from the melt with the learned potential PET-MAD, and partly relaxed in r²SCAN with the channel's inner planes held. The barriers use this stack's line-up, HSE06 edges for the channel, and dielectric-dependent PBE0 edges for the vibrating glass. The channel is two mirrored halves, whose backs are capped with hydrogen and face each other across a gap.", "check_against_measurements": {"summary": "Barriers for holes were compared with 18 photoemission values from three groups, mostly of simple oxides on GaN. A change of insulator within one group's values was 0.63 eV off, against 1.03 eV for predicting no change, but among the metal oxides alone it was hardly better than predicting no change. Barriers for electrons failed the same check (1.6 eV off, no better than no change), and oxynitrides, the interface's own dipole and the other properties are unchecked.", "properties": {"barrier for holes": {"bar": "missed, with an error in a change of 0.63 eV, where 0.5 was allowed and predicting no change gives 1.03", "least_change_taken_as_resolved": "0.65 eV"}}, "failed": {"barrier for electrons": "an error in a change of 1.63 eV, against a bar of 0.50 and 1.60 for predicting no change"}}, "known_limit": "Against 12 measured cases on GaN and SiC, ten of this method's conduction edges were within about 0.8 eV, as often high as low. MgO's was about 3 eV too low, and that of an oxide of Al and Ti 1.5 eV too high. So a change in the barrier for electrons between insulators was no better than predicting none.", "caveats": ["By our own rule, a cell is partly crystallised if its cations' strongest Bragg peak is over half a perfect crystal's. Glassy ones have 0.15 to 0.4 of it, and some lie between.", "The hybrid's gaps of these glasses can miss those of real films by about 2 eV either way. Silica's is 9.9 eV against a measured 8.9 (Afanas'ev and Stesmans, 2000), and MgO's barriers on GaN are 2.3 eV for holes and 0.1 for electrons, against a measured 1.2 and 2.8 (Supardan and colleagues, 2019)."], "quench_ps": 13.8, "partly_crystallised": false, "strongest_bragg_peak_of_the_cations": 0.223, "barriers_ev": {"electrons": 1.473, "holes": 0.112}, "r2scan_gap_at_one_k_point_ev": 1.724, "largest_force_left_ev_angstrom": 0.569, "structure_from_learned_potential": {"lattice_angstrom": [[9.567, 5.524, 0.0], [-9.567, 5.524, 0.0], [0.0, 0.0, 50.458]], "sites_fractional": [["Ga", 0.9962, 0.4935, 0.5587], ["Ga", 0.1669, 0.8342, 0.5576], ["Ga", 0.0, 0.0056, 0.5588], ["Ga", 0.1704, 0.3364, 0.5587], ["Ga", 0.3353, 0.6714, 0.5478], ["Ga", 0.3289, 0.1656, 0.5546], ["Ga", 0.5007, 0.5012, 0.548], ["Ga", 0.6715, 0.8422, 0.5599], ["Ga", 0.4991, 0.0045, 0.5573], ["Ga", 0.6635, 0.3357, 0.5586], ["Ga", 0.8368, 0.667, 0.5484], ["Ga", 0.833, 0.1673, 0.557], ["N", 0.163, 0.6637, 0.5441], ["N", 0.332, 0.9982, 0.5429], ["N", 0.1648, 0.1698, 0.5434], ["N", 0.3355, 0.5038, 0.5419], ["N", 0.5039, 0.8384, 0.5437], ["N", 0.4998, 0.3346, 0.5425], ["N", 0.6688, 0.6713, 0.5443], ["N", 0.8324, 0.0, 0.5436], ["N", 0.6644, 0.171, 0.5442], ["N", 0.8333, 0.4982, 0.5432], ["N", 0.0019, 0.8364, 0.5437], ["N", 0.0028, 0.3339, 0.5441], ["Ga", 0.1628, 0.6659, 0.5043], ["Ga", 0.3337, 0.9994, 0.5047], ["Ga", 0.1655, 0.167, 0.5051], ["Ga", 0.3306, 0.4977, 0.5027], ["Ga", 0.5037, 0.8374, 0.5042], ["Ga", 0.5003, 0.3306, 0.5037], ["Ga", 0.6675, 0.6699, 0.5033], ["Ga", 0.8343, 0.0009, 0.5054], ["Ga", 0.6668, 0.1672, 0.5054], ["Ga", 0.8332, 0.4968, 0.5042], ["Ga", 0.0033, 0.8374, 0.5043], ["Ga", 0.0, 0.3326, 0.5056], ["N", 0.0, 0.5, 0.4919], ["N", 0.1667, 0.8333, 0.4919], ["N", 0.0, 0.0, 0.4919], ["N", 0.1667, 0.3333, 0.4919], ["N", 0.3333, 0.6667, 0.4919], ["N", 0.3333, 0.1667, 0.4919], ["N", 0.5, 0.5, 0.4919], ["N", 0.6667, 0.8333, 0.4919], ["N", 0.5, 0.0, 0.4919], ["N", 0.6667, 0.3333, 0.4919], ["N", 0.8333, 0.6667, 0.4919], ["N", 0.8333, 0.1667, 0.4919], ["Ga", 0.0, 0.5, 0.4531], ["Ga", 0.1667, 0.8333, 0.4531], ["Ga", 0.0, 0.0, 0.4531], ["Ga", 0.1667, 0.3333, 0.4531], ["Ga", 0.3333, 0.6667, 0.4531], ["Ga", 0.3333, 0.1667, 0.4531], ["Ga", 0.5, 0.5, 0.4531], ["Ga", 0.6667, 0.8333, 0.4531], ["Ga", 0.5, 0.0, 0.4531], ["Ga", 0.6667, 0.3333, 0.4531], ["Ga", 0.8333, 0.6667, 0.4531], ["Ga", 0.8333, 0.1667, 0.4531], ["N", 0.1667, 0.6667, 0.4404], ["N", 0.3333, 1.0, 0.4404], ["N", 0.1667, 0.1667, 0.4404], ["N", 0.3333, 0.5, 0.4404], ["N", 0.5, 0.8333, 0.4404], ["N", 0.5, 0.3333, 0.4404], ["N", 0.6667, 0.6667, 0.4404], ["N", 0.8333, 1.0, 0.4404], ["N", 0.6667, 0.1667, 0.4404], ["N", 0.8333, 0.5, 0.4404], ["N", 0.0, 0.8333, 0.4404], ["N", 1.0, 0.3333, 0.4404], ["Ga", 0.1667, 0.6667, 0.4016], ["Ga", 0.3333, 1.0, 0.4016], ["Ga", 0.1667, 0.1667, 0.4016], ["Ga", 0.3333, 0.5, 0.4016], ["Ga", 0.5, 0.8333, 0.4016], ["Ga", 0.5, 0.3333, 0.4016], ["Ga", 0.6667, 0.6667, 0.4016], ["Ga", 0.8333, 1.0, 0.4016], ["Ga", 0.6667, 0.1667, 0.4016], ["Ga", 0.8333, 0.5, 0.4016], ["Ga", 0.0, 0.8333, 0.4016], ["Ga", 1.0, 0.3333, 0.4016], ["N", 0.0, 0.5, 0.389], ["N", 0.1667, 0.8333, 0.389], ["N", 0.0, 0.0, 0.389], ["N", 0.1667, 0.3333, 0.389], ["N", 0.3333, 0.6667, 0.389], ["N", 0.3333, 0.1667, 0.389], ["N", 0.5, 0.5, 0.389], ["N", 0.6667, 0.8333, 0.389], ["N", 0.5, 0.0, 0.389], ["N", 0.6667, 0.3333, 0.389], ["N", 0.8333, 0.6667, 0.389], ["N", 0.8333, 0.1667, 0.389], ["Ga", 0.0, 0.5, 0.3502], ["Ga", 0.1667, 0.8333, 0.3502], ["Ga", 0.0, 0.0, 0.3502], ["Ga", 0.1667, 0.3333, 0.3502], ["Ga", 0.3333, 0.6667, 0.3502], ["Ga", 0.3333, 0.1667, 0.3502], ["Ga", 0.5, 0.5, 0.3502], ["Ga", 0.6667, 0.8333, 0.3502], ["Ga", 0.5, 0.0, 0.3502], ["Ga", 0.6667, 0.3333, 0.3502], ["Ga", 0.8333, 0.6667, 0.3502], ["Ga", 0.8333, 0.1667, 0.3502], ["N", 0.1667, 0.6667, 0.3375], ["N", 0.3333, 1.0, 0.3375], ["N", 0.1667, 0.1667, 0.3375], ["N", 0.3333, 0.5, 0.3375], ["N", 0.5, 0.8333, 0.3375], ["N", 0.5, 0.3333, 0.3375], ["N", 0.6667, 0.6667, 0.3375], ["N", 0.8333, 1.0, 0.3375], ["N", 0.6667, 0.1667, 0.3375], ["N", 0.8333, 0.5, 0.3375], ["N", 0.0, 0.8333, 0.3375], ["N", 1.0, 0.3333, 0.3375], ["H", 0.3333, 1.0, 0.3173], ["H", 0.1667, 0.1667, 0.3173], ["H", 0.3333, 0.5, 0.3173], ["H", 0.5, 0.8333, 0.3173], ["H", 0.6667, 0.6667, 0.3173], ["H", 0.6667, 0.1667, 0.3173], ["H", 0.8333, 0.5, 0.3173], ["H", 0.0, 0.8333, 0.3173], ["H", 1.0, 0.3333, 0.3173], ["Ga", 0.0, 0.5037, 0.9982], ["Ga", 0.1675, 0.8329, 0.9983], ["Ga", 0.0009, 0.0013, 0.9985], ["Ga", 0.167, 0.3335, 0.9998], ["Ga", 0.3303, 0.6616, 0.9987], ["Ga", 0.3366, 0.1671, 0.9998], ["Ga", 0.4991, 0.4937, 0.9983], ["Ga", 0.6664, 0.835, 0.0073], ["Ga", 0.5009, 0.0003, 0.0008], ["Ga", 0.6651, 0.3321, 0.9986], ["Ga", 0.8324, 0.6648, 0.0088], ["Ga", 0.8359, 0.1697, 0.998], ["N", 0.1674, 0.6673, 0.0124], ["N", 0.3327, 0.9984, 0.0126], ["N", 0.1662, 0.1649, 0.0126], ["N", 0.3361, 0.4998, 0.0121], ["N", 0.4975, 0.8303, 0.0131], ["N", 0.502, 0.3328, 0.0133], ["N", 0.6646, 0.6662, 0.0133], ["N", 0.8349, 0.0017, 0.0125], ["N", 0.6688, 0.1667, 0.0123], ["N", 0.8303, 0.4969, 0.0133], ["N", 0.0004, 0.8341, 0.0122], ["N", 0.9996, 0.3354, 0.0119], ["Ga", 0.1666, 0.6665, 0.0508], ["Ga", 0.333, 0.0001, 0.0512], ["Ga", 0.1677, 0.1675, 0.0511], ["Ga", 0.3335, 0.4999, 0.0509], ["Ga", 0.4971, 0.8327, 0.0523], ["Ga", 0.5004, 0.3328, 0.0513], ["Ga", 0.664, 0.6647, 0.0532], ["Ga", 0.8362, 0.0031, 0.0519], ["Ga", 0.6673, 0.1668, 0.051], ["Ga", 0.833, 0.4961, 0.0523], ["Ga", 0.0035, 0.8364, 0.052], ["Ga", 0.0002, 0.3339, 0.0507], ["N", 0.0, 0.5, 0.0642], ["N", 0.1667, 0.8333, 0.0642], ["N", 0.0, 0.0, 0.0642], ["N", 0.1667, 0.3333, 0.0642], ["N", 0.3333, 0.6667, 0.0642], ["N", 0.3333, 0.1667, 0.0642], ["N", 0.5, 0.5, 0.0642], ["N", 0.6667, 0.8333, 0.0642], ["N", 0.5, 0.0, 0.0642], ["N", 0.6667, 0.3333, 0.0642], ["N", 0.8333, 0.6667, 0.0642], ["N", 0.8333, 0.1667, 0.0642], ["Ga", 0.0, 0.5, 0.1029], ["Ga", 0.1667, 0.8333, 0.1029], ["Ga", 0.0, 0.0, 0.1029], ["Ga", 0.1667, 0.3333, 0.1029], ["Ga", 0.3333, 0.6667, 0.1029], ["Ga", 0.3333, 0.1667, 0.1029], ["Ga", 0.5, 0.5, 0.1029], ["Ga", 0.6667, 0.8333, 0.1029], ["Ga", 0.5, 0.0, 0.1029], ["Ga", 0.6667, 0.3333, 0.1029], ["Ga", 0.8333, 0.6667, 0.1029], ["Ga", 0.8333, 0.1667, 0.1029], ["N", 0.1667, 0.6667, 0.1156], ["N", 0.3333, 1.0, 0.1156], ["N", 0.1667, 0.1667, 0.1156], ["N", 0.3333, 0.5, 0.1156], ["N", 0.5, 0.8333, 0.1156], ["N", 0.5, 0.3333, 0.1156], ["N", 0.6667, 0.6667, 0.1156], ["N", 0.8333, 1.0, 0.1156], ["N", 0.6667, 0.1667, 0.1156], ["N", 0.8333, 0.5, 0.1156], ["N", 0.0, 0.8333, 0.1156], ["N", 1.0, 0.3333, 0.1156], ["Ga", 0.1667, 0.6667, 0.1544], ["Ga", 0.3333, 1.0, 0.1544], ["Ga", 0.1667, 0.1667, 0.1544], ["Ga", 0.3333, 0.5, 0.1544], ["Ga", 0.5, 0.8333, 0.1544], ["Ga", 0.5, 0.3333, 0.1544], ["Ga", 0.6667, 0.6667, 0.1544], ["Ga", 0.8333, 1.0, 0.1544], ["Ga", 0.6667, 0.1667, 0.1544], ["Ga", 0.8333, 0.5, 0.1544], ["Ga", 0.0, 0.8333, 0.1544], ["Ga", 1.0, 0.3333, 0.1544], ["N", 0.0, 0.5, 0.1671], ["N", 0.1667, 0.8333, 0.1671], ["N", 0.0, 0.0, 0.1671], ["N", 0.1667, 0.3333, 0.1671], ["N", 0.3333, 0.6667, 0.1671], ["N", 0.3333, 0.1667, 0.1671], ["N", 0.5, 0.5, 0.1671], ["N", 0.6667, 0.8333, 0.1671], ["N", 0.5, 0.0, 0.1671], ["N", 0.6667, 0.3333, 0.1671], ["N", 0.8333, 0.6667, 0.1671], ["N", 0.8333, 0.1667, 0.1671], ["Ga", 0.0, 0.5, 0.2059], ["Ga", 0.1667, 0.8333, 0.2059], ["Ga", 0.0, 0.0, 0.2059], ["Ga", 0.1667, 0.3333, 0.2059], ["Ga", 0.3333, 0.6667, 0.2059], ["Ga", 0.3333, 0.1667, 0.2059], ["Ga", 0.5, 0.5, 0.2059], ["Ga", 0.6667, 0.8333, 0.2059], ["Ga", 0.5, 0.0, 0.2059], ["Ga", 0.6667, 0.3333, 0.2059], ["Ga", 0.8333, 0.6667, 0.2059], ["Ga", 0.8333, 0.1667, 0.2059], ["N", 0.1667, 0.6667, 0.2186], ["N", 0.3333, 1.0, 0.2186], ["N", 0.1667, 0.1667, 0.2186], ["N", 0.3333, 0.5, 0.2186], ["N", 0.5, 0.8333, 0.2186], ["N", 0.5, 0.3333, 0.2186], ["N", 0.6667, 0.6667, 0.2186], ["N", 0.8333, 1.0, 0.2186], ["N", 0.6667, 0.1667, 0.2186], ["N", 0.8333, 0.5, 0.2186], ["N", 0.0, 0.8333, 0.2186], ["N", 1.0, 0.3333, 0.2186], ["H", 0.3333, 1.0, 0.2388], ["H", 0.1667, 0.1667, 0.2388], ["H", 0.3333, 0.5, 0.2388], ["H", 0.5, 0.8333, 0.2388], ["H", 0.6667, 0.6667, 0.2388], ["H", 0.6667, 0.1667, 0.2388], ["H", 0.8333, 0.5, 0.2388], ["H", 0.0, 0.8333, 0.2388], ["H", 1.0, 0.3333, 0.2388], ["O", 0.829, 0.1561, 0.9617], ["Sc", 0.6521, 0.006, 0.6156], ["O", 0.1667, 0.3298, 0.9636], ["O", 0.4229, 0.4752, 0.812], ["O", 0.332, 0.1117, 0.6429], ["O", 0.7179, 0.8183, 0.7693], ["Sc", 0.7638, 0.285, 0.7949], ["Sc", 0.6135, 0.4754, 0.8151], ["Ba", 0.3873, 0.6374, 0.8493], ["O", 0.8222, 0.5153, 0.6449], ["Sc", 0.1915, 0.2513, 0.8875], ["Sc", 0.1695, 0.9797, 0.6634], ["Ba", 0.7263, 0.9582, 0.8289], ["O", 0.9997, 0.0076, 0.9624], ["O", 0.0954, 0.5424, 0.7299], ["O", 0.5791, 0.2846, 0.8024], ["O", 0.7438, 0.1933, 0.6384], ["O", 0.6365, 0.5774, 0.7226], ["O", 0.9301, 0.6427, 0.6985], ["O", 0.9556, 0.6858, 0.7546], ["O", 0.8001, 0.3523, 0.7585], ["Ba", 0.2303, 0.6144, 0.6172], ["O", 0.1718, 0.4009, 0.8697], ["Sc", 0.7264, 0.5502, 0.6886], ["O", 0.3464, 0.1852, 0.9639], ["O", 0.2444, 0.1585, 0.86], ["O", 0.3679, 0.5345, 0.6451], ["Sc", 0.1816, 0.1785, 0.9464], ["Ba", 0.4466, 0.3716, 0.6232], ["Sc", 0.5106, 0.8946, 0.7691], ["Ba", 0.8582, 0.0775, 0.7549], ["O", 0.4757, 0.7885, 0.8067], ["Sc", 0.809, 0.3703, 0.6176], ["O", 0.7617, 0.8173, 0.9279], ["O", 0.958, 0.3708, 0.8104], ["O", 0.0712, 0.4783, 0.6567], ["O", 0.1674, 0.8383, 0.962], ["Ba", 0.1508, 0.2646, 0.8217], ["Sc", 0.5518, 0.6645, 0.7903], ["Ba", 0.3867, 0.0045, 0.8161], ["Ba", 0.9853, 0.526, 0.8543], ["O", 0.594, 0.8959, 0.6489], ["O", 0.4873, 0.9916, 0.5943], ["O", 0.1474, 0.7683, 0.8332], ["O", 0.9926, 0.9838, 0.6564], ["O", 0.5875, 0.81, 0.8751], ["O", 0.5101, 0.0319, 0.8595], ["Sc", 0.5726, 0.7533, 0.726], ["Sc", 0.5239, 0.6987, 0.6614], ["O", 0.1427, 0.796, 0.6528], ["O", 0.6658, 0.0746, 0.7892], ["Ba", 0.205, 0.9039, 0.88], ["O", 0.9835, 0.5219, 0.9633], ["O", 0.6624, 0.8397, 0.5955], ["O", 0.1464, 0.0096, 0.7019], ["Ba", 0.9056, 0.6898, 0.9409], ["Sc", 0.6467, 0.1478, 0.9435], ["Ba", 0.7051, 0.1356, 0.6864], ["Sc", 0.3292, 0.8337, 0.9469], ["O", 0.1747, 0.8322, 0.5933], ["O", 0.9961, 0.0009, 0.594], ["O", 0.9716, 0.0318, 0.8054], ["O", 0.3257, 0.3002, 0.9169], ["Sc", 0.5526, 0.9536, 0.8907], ["O", 0.0375, 0.1367, 0.9141], ["Sc", 0.0006, 0.6041, 0.664], ["Sc", 0.9582, 0.9971, 0.6958], ["O", 0.3459, 0.1685, 0.5898], ["O", 0.6839, 0.7034, 0.8246], ["O", 0.9518, 0.1661, 0.7032], ["O", 0.3293, 0.8871, 0.7686], ["Sc", 0.854, 0.0149, 0.9342], ["Ba", 0.558, 0.3354, 0.7487], ["O", 0.2181, 0.3809, 0.5929], ["O", 0.6651, 0.3743, 0.5937], ["O", 0.7206, 0.0699, 0.9142], ["Ba", 0.1963, 0.4427, 0.6943], ["O", 0.8169, 0.1631, 0.5925], ["Sc", 0.7859, 0.7069, 0.7478], ["O", 0.8102, 0.8585, 0.7196], ["Ba", 0.5295, 0.2778, 0.8736], ["O", 0.6151, 0.4846, 0.909], ["O", 0.7168, 0.3781, 0.7063], ["Ba", 0.1771, 0.6053, 0.7791], ["O", 0.7416, 0.4893, 0.8445], ["Ba", 0.8563, 0.7809, 0.6225], ["Sc", 0.9029, 0.5025, 0.731], ["O", 0.9819, 0.4827, 0.5945], ["O", 0.4377, 0.6787, 0.7577], ["Ba", 0.5013, 0.6375, 0.9282], ["O", 0.9846, 0.698, 0.8938], ["O", 0.667, 0.6405, 0.6611], ["O", 0.5402, 0.5032, 0.9636], ["O", 0.6642, 0.3205, 0.9624], ["Ba", 0.0327, 0.3915, 0.9326], ["Ba", 0.7546, 0.688, 0.8778], ["Ba", 0.1888, 0.8271, 0.7248], ["O", 0.6, 0.9467, 0.7327], ["Ba", 0.0203, 0.1987, 0.6234], ["O", 0.3648, 0.8298, 0.9086], ["Ba", 0.9426, 0.796, 0.8062], ["Sc", 0.3237, 0.0091, 0.6094], ["O", 0.503, 0.9845, 0.9643], ["Sc", 0.5155, 0.3387, 0.9382], ["O", 0.6676, 0.5569, 0.7781], ["O", 0.531, 0.1792, 0.9175], ["O", 0.3373, 0.674, 0.9624], ["O", 0.4425, 0.6804, 0.697]]}, "structure_after_r2scan": {"lattice_angstrom": [[9.567, 5.524, 0.0], [-9.567, 5.524, 0.0], [0.0, 0.0, 50.458]], "sites_fractional": [["Ga", 0.9937, 0.4923, 0.5585], ["Ga", 0.1675, 0.8339, 0.5582], ["Ga", 0.9981, 0.0006, 0.5589], ["Ga", 0.169, 0.3351, 0.5587], ["Ga", 0.3359, 0.6709, 0.5489], ["Ga", 0.3298, 0.1674, 0.5551], ["Ga", 0.5004, 0.5001, 0.5494], ["Ga", 0.6706, 0.8407, 0.5597], ["Ga", 0.5003, 0.0046, 0.5574], ["Ga", 0.6667, 0.3396, 0.5607], ["Ga", 0.837, 0.6661, 0.5492], ["Ga", 0.8338, 0.1657, 0.5581], ["N", 0.1636, 0.6634, 0.5443], ["N", 0.3325, 0.9993, 0.5432], ["N", 0.1637, 0.1678, 0.5435], ["N", 0.3354, 0.5031, 0.5421], ["N", 0.5035, 0.8382, 0.5435], ["N", 0.5016, 0.3347, 0.543], ["N", 0.6687, 0.6701, 0.5441], ["N", 0.8321, 0.9989, 0.5435], ["N", 0.6669, 0.1729, 0.5451], ["N", 0.8323, 0.4976, 0.543], ["N", 0.0031, 0.8343, 0.5434], ["N", 0.0014, 0.3326, 0.5441], ["Ga", 0.1632, 0.666, 0.5048], ["Ga", 0.3338, 0.9996, 0.5051], ["Ga", 0.1653, 0.1666, 0.5054], ["Ga", 0.331, 0.498, 0.5032], ["Ga", 0.5033, 0.8371, 0.5045], ["Ga", 0.5009, 0.3308, 0.5043], ["Ga", 0.6674, 0.6696, 0.5038], ["Ga", 0.8342, 0.0011, 0.5056], ["Ga", 0.6675, 0.1679, 0.5062], ["Ga", 0.8328, 0.4966, 0.5045], ["Ga", 0.0031, 0.8369, 0.5046], ["Ga", 0.9997, 0.3322, 0.5058], ["N", 0.0, 0.5, 0.4919], ["N", 0.1667, 0.8333, 0.4919], ["N", 0.0, 0.0, 0.4919], ["N", 0.1667, 0.3333, 0.4919], ["N", 0.3333, 0.6667, 0.4919], ["N", 0.3333, 0.1667, 0.4919], ["N", 0.5, 0.5, 0.4919], ["N", 0.6667, 0.8333, 0.4919], ["N", 0.5, 0.0, 0.4919], ["N", 0.6667, 0.3333, 0.4919], ["N", 0.8333, 0.6667, 0.4919], ["N", 0.8333, 0.1667, 0.4919], ["Ga", 0.0, 0.5, 0.4531], ["Ga", 0.1667, 0.8333, 0.4531], ["Ga", 0.0, 0.0, 0.4531], ["Ga", 0.1667, 0.3333, 0.4531], ["Ga", 0.3333, 0.6667, 0.4531], ["Ga", 0.3333, 0.1667, 0.4531], ["Ga", 0.5, 0.5, 0.4531], ["Ga", 0.6667, 0.8333, 0.4531], ["Ga", 0.5, 0.0, 0.4531], ["Ga", 0.6667, 0.3333, 0.4531], ["Ga", 0.8333, 0.6667, 0.4531], ["Ga", 0.8333, 0.1667, 0.4531], ["N", 0.1667, 0.6667, 0.4404], ["N", 0.3333, 1.0, 0.4404], ["N", 0.1667, 0.1667, 0.4404], ["N", 0.3333, 0.5, 0.4404], ["N", 0.5, 0.8333, 0.4404], ["N", 0.5, 0.3333, 0.4404], ["N", 0.6667, 0.6667, 0.4404], ["N", 0.8333, 1.0, 0.4404], ["N", 0.6667, 0.1667, 0.4404], ["N", 0.8333, 0.5, 0.4404], ["N", 0.0, 0.8333, 0.4404], ["N", 1.0, 0.3333, 0.4404], ["Ga", 0.1667, 0.6667, 0.4016], ["Ga", 0.3333, 1.0, 0.4016], ["Ga", 0.1667, 0.1667, 0.4016], ["Ga", 0.3333, 0.5, 0.4016], ["Ga", 0.5, 0.8333, 0.4016], ["Ga", 0.5, 0.3333, 0.4016], ["Ga", 0.6667, 0.6667, 0.4016], ["Ga", 0.8333, 1.0, 0.4016], ["Ga", 0.6667, 0.1667, 0.4016], ["Ga", 0.8333, 0.5, 0.4016], ["Ga", 0.0, 0.8333, 0.4016], ["Ga", 1.0, 0.3333, 0.4016], ["N", 0.0, 0.5, 0.389], ["N", 0.1667, 0.8333, 0.389], ["N", 0.0, 0.0, 0.389], ["N", 0.1667, 0.3333, 0.389], ["N", 0.3333, 0.6667, 0.389], ["N", 0.3333, 0.1667, 0.389], ["N", 0.5, 0.5, 0.389], ["N", 0.6667, 0.8333, 0.389], ["N", 0.5, 0.0, 0.389], ["N", 0.6667, 0.3333, 0.389], ["N", 0.8333, 0.6667, 0.389], ["N", 0.8333, 0.1667, 0.389], ["Ga", 0.0, 0.5, 0.3502], ["Ga", 0.1667, 0.8333, 0.3502], ["Ga", 0.0, 0.0, 0.3502], ["Ga", 0.1667, 0.3333, 0.3502], ["Ga", 0.3333, 0.6667, 0.3502], ["Ga", 0.3333, 0.1667, 0.3502], ["Ga", 0.5, 0.5, 0.3502], ["Ga", 0.6667, 0.8333, 0.3502], ["Ga", 0.5, 0.0, 0.3502], ["Ga", 0.6667, 0.3333, 0.3502], ["Ga", 0.8333, 0.6667, 0.3502], ["Ga", 0.8333, 0.1667, 0.3502], ["N", 0.1667, 0.6667, 0.3375], ["N", 0.3333, 1.0, 0.3375], ["N", 0.1667, 0.1667, 0.3375], ["N", 0.3333, 0.5, 0.3375], ["N", 0.5, 0.8333, 0.3375], ["N", 0.5, 0.3333, 0.3375], ["N", 0.6667, 0.6667, 0.3375], ["N", 0.8333, 1.0, 0.3375], ["N", 0.6667, 0.1667, 0.3375], ["N", 0.8333, 0.5, 0.3375], ["N", 0.0, 0.8333, 0.3375], ["N", 1.0, 0.3333, 0.3375], ["H", 0.3333, 1.0, 0.3173], ["H", 0.1667, 0.1667, 0.3173], ["H", 0.3333, 0.5, 0.3173], ["H", 0.5, 0.8333, 0.3173], ["H", 0.6667, 0.6667, 0.3173], ["H", 0.6667, 0.1667, 0.3173], ["H", 0.8333, 0.5, 0.3173], ["H", 0.0, 0.8333, 0.3173], ["H", 1.0, 0.3333, 0.3173], ["Ga", 0.0003, 0.5027, 0.9978], ["Ga", 0.1666, 0.832, 0.9981], ["Ga", 0.0015, 0.0019, 0.9986], ["Ga", 0.1673, 0.3331, 0.9995], ["Ga", 0.3304, 0.6618, 0.9983], ["Ga", 0.3363, 0.1668, 0.9996], ["Ga", 0.4988, 0.4932, 0.9981], ["Ga", 0.6665, 0.8351, 0.0066], ["Ga", 0.5003, 0.0002, 0.0006], ["Ga", 0.665, 0.3315, 0.9985], ["Ga", 0.8325, 0.6651, 0.0078], ["Ga", 0.8355, 0.169, 0.998], ["N", 0.1672, 0.6668, 0.0123], ["N", 0.3323, 0.998, 0.0126], ["N", 0.1669, 0.1654, 0.0127], ["N", 0.3361, 0.4997, 0.012], ["N", 0.4976, 0.8304, 0.013], ["N", 0.5019, 0.3323, 0.0132], ["N", 0.6646, 0.6662, 0.0131], ["N", 0.8349, 0.0015, 0.0125], ["N", 0.6686, 0.1663, 0.0124], ["N", 0.8309, 0.4974, 0.013], ["N", 0.0004, 0.8343, 0.0123], ["N", 0.9999, 0.3347, 0.0119], ["Ga", 0.1666, 0.6666, 0.0506], ["Ga", 0.333, 0.0002, 0.051], ["Ga", 0.1677, 0.1675, 0.0509], ["Ga", 0.3334, 0.4999, 0.0506], ["Ga", 0.4971, 0.8327, 0.0519], ["Ga", 0.5002, 0.3328, 0.0511], ["Ga", 0.6642, 0.6647, 0.0527], ["Ga", 0.8359, 0.003, 0.0517], ["Ga", 0.6673, 0.1669, 0.0508], ["Ga", 0.8331, 0.4965, 0.0518], ["Ga", 0.0032, 0.8363, 0.0517], ["Ga", 0.0004, 0.3338, 0.0505], ["N", 0.0, 0.5, 0.0642], ["N", 0.1667, 0.8333, 0.0642], ["N", 0.0, 0.0, 0.0642], ["N", 0.1667, 0.3333, 0.0642], ["N", 0.3333, 0.6667, 0.0642], ["N", 0.3333, 0.1667, 0.0642], ["N", 0.5, 0.5, 0.0642], ["N", 0.6667, 0.8333, 0.0642], ["N", 0.5, 0.0, 0.0642], ["N", 0.6667, 0.3333, 0.0642], ["N", 0.8333, 0.6667, 0.0642], ["N", 0.8333, 0.1667, 0.0642], ["Ga", 0.0, 0.5, 0.1029], ["Ga", 0.1667, 0.8333, 0.1029], ["Ga", 0.0, 0.0, 0.1029], ["Ga", 0.1667, 0.3333, 0.1029], ["Ga", 0.3333, 0.6667, 0.1029], ["Ga", 0.3333, 0.1667, 0.1029], ["Ga", 0.5, 0.5, 0.1029], ["Ga", 0.6667, 0.8333, 0.1029], ["Ga", 0.5, 0.0, 0.1029], ["Ga", 0.6667, 0.3333, 0.1029], ["Ga", 0.8333, 0.6667, 0.1029], ["Ga", 0.8333, 0.1667, 0.1029], ["N", 0.1667, 0.6667, 0.1156], ["N", 0.3333, 1.0, 0.1156], ["N", 0.1667, 0.1667, 0.1156], ["N", 0.3333, 0.5, 0.1156], ["N", 0.5, 0.8333, 0.1156], ["N", 0.5, 0.3333, 0.1156], ["N", 0.6667, 0.6667, 0.1156], ["N", 0.8333, 1.0, 0.1156], ["N", 0.6667, 0.1667, 0.1156], ["N", 0.8333, 0.5, 0.1156], ["N", 0.0, 0.8333, 0.1156], ["N", 1.0, 0.3333, 0.1156], ["Ga", 0.1667, 0.6667, 0.1544], ["Ga", 0.3333, 1.0, 0.1544], ["Ga", 0.1667, 0.1667, 0.1544], ["Ga", 0.3333, 0.5, 0.1544], ["Ga", 0.5, 0.8333, 0.1544], ["Ga", 0.5, 0.3333, 0.1544], ["Ga", 0.6667, 0.6667, 0.1544], ["Ga", 0.8333, 1.0, 0.1544], ["Ga", 0.6667, 0.1667, 0.1544], ["Ga", 0.8333, 0.5, 0.1544], ["Ga", 0.0, 0.8333, 0.1544], ["Ga", 1.0, 0.3333, 0.1544], ["N", 0.0, 0.5, 0.1671], ["N", 0.1667, 0.8333, 0.1671], ["N", 0.0, 0.0, 0.1671], ["N", 0.1667, 0.3333, 0.1671], ["N", 0.3333, 0.6667, 0.1671], ["N", 0.3333, 0.1667, 0.1671], ["N", 0.5, 0.5, 0.1671], ["N", 0.6667, 0.8333, 0.1671], ["N", 0.5, 0.0, 0.1671], ["N", 0.6667, 0.3333, 0.1671], ["N", 0.8333, 0.6667, 0.1671], ["N", 0.8333, 0.1667, 0.1671], ["Ga", 0.0, 0.5, 0.2059], ["Ga", 0.1667, 0.8333, 0.2059], ["Ga", 0.0, 0.0, 0.2059], ["Ga", 0.1667, 0.3333, 0.2059], ["Ga", 0.3333, 0.6667, 0.2059], ["Ga", 0.3333, 0.1667, 0.2059], ["Ga", 0.5, 0.5, 0.2059], ["Ga", 0.6667, 0.8333, 0.2059], ["Ga", 0.5, 0.0, 0.2059], ["Ga", 0.6667, 0.3333, 0.2059], ["Ga", 0.8333, 0.6667, 0.2059], ["Ga", 0.8333, 0.1667, 0.2059], ["N", 0.1667, 0.6667, 0.2186], ["N", 0.3333, 1.0, 0.2186], ["N", 0.1667, 0.1667, 0.2186], ["N", 0.3333, 0.5, 0.2186], ["N", 0.5, 0.8333, 0.2186], ["N", 0.5, 0.3333, 0.2186], ["N", 0.6667, 0.6667, 0.2186], ["N", 0.8333, 1.0, 0.2186], ["N", 0.6667, 0.1667, 0.2186], ["N", 0.8333, 0.5, 0.2186], ["N", 0.0, 0.8333, 0.2186], ["N", 1.0, 0.3333, 0.2186], ["H", 0.3333, 1.0, 0.2388], ["H", 0.1667, 0.1667, 0.2388], ["H", 0.3333, 0.5, 0.2388], ["H", 0.5, 0.8333, 0.2388], ["H", 0.6667, 0.6667, 0.2388], ["H", 0.6667, 0.1667, 0.2388], ["H", 0.8333, 0.5, 0.2388], ["H", 0.0, 0.8333, 0.2388], ["H", 1.0, 0.3333, 0.2388], ["O", 0.8262, 0.1521, 0.9618], ["Sc", 0.6523, 0.0065, 0.6158], ["O", 0.1676, 0.3279, 0.9635], ["O", 0.4189, 0.4643, 0.8107], ["O", 0.3172, 0.0958, 0.6432], ["O", 0.7231, 0.8033, 0.7674], ["Sc", 0.7563, 0.2732, 0.7925], ["Sc", 0.6073, 0.4677, 0.8137], ["Ba", 0.3788, 0.6283, 0.8473], ["O", 0.8078, 0.5148, 0.6499], ["Sc", 0.1837, 0.2388, 0.887], ["Sc", 0.1581, 0.9511, 0.6633], ["Ba", 0.7155, 0.9513, 0.8284], ["O", 0.9995, 0.0086, 0.9628], ["O", 0.0451, 0.5242, 0.7074], ["O", 0.5751, 0.2768, 0.8006], ["O", 0.7107, 0.1848, 0.6374], ["O", 0.6096, 0.5621, 0.7215], ["O", 0.8851, 0.6457, 0.7022], ["O", 0.9516, 0.6647, 0.7545], ["O", 0.7968, 0.3324, 0.7558], ["Ba", 0.2022, 0.6138, 0.6181], ["O", 0.1623, 0.388, 0.8697], ["Sc", 0.696, 0.531, 0.6868], ["O", 0.3436, 0.182, 0.9639], ["O", 0.2345, 0.1419, 0.8601], ["O", 0.337, 0.5231, 0.6449], ["Sc", 0.1794, 0.1744, 0.9459], ["Ba", 0.4466, 0.3755, 0.6253], ["Sc", 0.4943, 0.8798, 0.7683], ["Ba", 0.8403, 0.0597, 0.7522], ["O", 0.4755, 0.7805, 0.8056], ["Sc", 0.8202, 0.3784, 0.623], ["O", 0.7571, 0.8106, 0.9298], ["O", 0.9454, 0.3639, 0.8106], ["O", 0.0061, 0.435, 0.6495], ["O", 0.1626, 0.8331, 0.9621], ["Ba", 0.1398, 0.2587, 0.8207], ["Sc", 0.5482, 0.6548, 0.7878], ["Ba", 0.3962, 0.0128, 0.8146], ["Ba", 0.9613, 0.4965, 0.8552], ["O", 0.6049, 0.8923, 0.6487], ["O", 0.4888, 0.9919, 0.5939], ["O", 0.1428, 0.7286, 0.8309], ["O", 0.9816, 0.9532, 0.6553], ["O", 0.5745, 0.7927, 0.876], ["O", 0.5076, 0.0228, 0.859], ["Sc", 0.5568, 0.7384, 0.7242], ["Sc", 0.4999, 0.6884, 0.6603], ["O", 0.1397, 0.763, 0.6606], ["O", 0.6527, 0.063, 0.7886], ["Ba", 0.1964, 0.88, 0.8758], ["O", 0.9823, 0.5144, 0.9629], ["O", 0.6525, 0.8291, 0.5949], ["O", 0.1377, 0.9916, 0.7008], ["Ba", 0.8883, 0.6676, 0.9391], ["Sc", 0.6463, 0.1448, 0.9432], ["Ba", 0.7011, 0.1236, 0.6856], ["Sc", 0.3257, 0.8336, 0.9465], ["O", 0.1808, 0.8352, 0.5938], ["O", 0.9902, 0.9798, 0.5937], ["O", 0.9594, 0.0258, 0.8065], ["O", 0.3224, 0.2938, 0.9162], ["Sc", 0.5465, 0.9428, 0.8905], ["O", 0.0327, 0.1339, 0.9144], ["Sc", 0.9828, 0.5762, 0.6715], ["Sc", 0.9495, 0.9777, 0.694], ["O", 0.3471, 0.1761, 0.5903], ["O", 0.6785, 0.6937, 0.8234], ["O", 0.9493, 0.1515, 0.6997], ["O", 0.3158, 0.8794, 0.7689], ["Sc", 0.8505, 0.0101, 0.9347], ["Ba", 0.5431, 0.3244, 0.7482], ["O", 0.2162, 0.3762, 0.5927], ["O", 0.674, 0.3896, 0.5951], ["O", 0.7128, 0.057, 0.9145], ["Ba", 0.1759, 0.4146, 0.6878], ["O", 0.8267, 0.1505, 0.5936], ["Sc", 0.7824, 0.6928, 0.7421], ["O", 0.7935, 0.8481, 0.7171], ["Ba", 0.5186, 0.2685, 0.8736], ["O", 0.6172, 0.4813, 0.9097], ["O", 0.6954, 0.3634, 0.7048], ["Ba", 0.144, 0.6215, 0.7869], ["O", 0.7231, 0.4741, 0.8452], ["Ba", 0.8261, 0.7555, 0.6233], ["Sc", 0.8757, 0.4843, 0.7277], ["O", 0.9716, 0.4832, 0.5937], ["O", 0.4334, 0.6733, 0.7569], ["Ba", 0.4978, 0.6321, 0.9272], ["O", 0.9757, 0.6826, 0.8928], ["O", 0.6213, 0.6049, 0.6584], ["O", 0.5394, 0.501, 0.9636], ["O", 0.6625, 0.3174, 0.9626], ["Ba", 0.0414, 0.3933, 0.9317], ["Ba", 0.7484, 0.6802, 0.876], ["Ba", 0.1852, 0.8088, 0.723], ["O", 0.5852, 0.9328, 0.7322], ["Ba", 0.0302, 0.1817, 0.6228], ["O", 0.3576, 0.8259, 0.9082], ["Ba", 0.9174, 0.7857, 0.8019], ["Sc", 0.3289, 0.0161, 0.6088], ["O", 0.4993, 0.9841, 0.9644], ["Sc", 0.5137, 0.3348, 0.9382], ["O", 0.6643, 0.5456, 0.7764], ["O", 0.5312, 0.1774, 0.9177], ["O", 0.338, 0.6754, 0.9622], ["O", 0.42, 0.6688, 0.6959]]}, "definitions": "The barrier for holes is the channel's valence edge less the insulator's, and that for electrons is the insulator's conduction edge less the channel's. By our own rule, the glass's valence edge passes over one filled level for every 20 anions, which in oxides usually puts it 0.2 to 0.7 eV under the highest, and with nitrogen can put it further. Its conduction edge passes over up to as many empty levels that are spread over fewer than ten atoms.", "run_times": ["r²SCAN and HSE06 on the channel's crystal (4 atoms): 11 s on 16 vCPUs (Intel Xeon).", "melt, quench and vibrations of the glass with PET-MAD, 6 runs (99 atoms): 822 to 1,920 s each on 4 vCPUs (AMD EPYC, Intel Xeon).", "r²SCAN relaxation of the glass in the DFT code, 6 runs (99 atoms): 348 to 1,163 s each on 16 vCPUs (Intel Xeon).", "levels of the glass in the DFT code, once with HSE06 and twice with dielectric-dependent PBE0, 6 runs (99 atoms): 363 to 711 s each on 16 vCPUs (AMD EPYC, Intel Xeon).", "melt and quench of the insulator on the channel with PET-MAD, 10 runs (276 atoms): 1,016 to 2,863 s each on 16 vCPUs (AMD EPYC, Intel Xeon).", "r²SCAN relaxation of the stack in the DFT code, 10 runs (366 atoms): 542 to 1,693 s each on 16 vCPUs (Intel Xeon)."]}